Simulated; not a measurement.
{"formula": "Tl2PrYSe4", "space_group": "P2/m", "property": "effective masses", "method": {"name": "r²SCAN+rVV10 without spin–orbit coupling or phonons, as the bare bands' conductivity masses, averaged over each edge's carriers at 300 K", "program": "Our DFT code and BoltzTraP2 26.3.1", "known_error": "We have no test with 4f electrons in the core, and in our tests against HSE06 with spin–orbit coupling, r²SCAN's mean masses were 8% off for the electrons of 12 semiconductors and 13% off for the holes of nine, which were mostly too light."}, "notes": ["A carrier's mass is the harmonic mean over directions.", "The distance to the next band is the least at one k-point, among the states within 0.1 eV of the edge.", "Spin–orbit coupling on its heavy atoms can change the masses markedly.", "Real 4f levels, which are left out, can lie within the gap, and then take the place of a band edge.", "Coordinates of k are in the reciprocal axes of the conventional cell.", "The remaining notes are on the crystal's structure and ground state.", "Pr is calculated as trivalent, with its 4f electrons held in the core, so their moment and levels are left out. Its PAW file is pslibrary's, regenerated with an added f projector that was set by agreement with VASP.", "The gap in r²SCAN+rVV10 is typically 20 to 30% too narrow, by our tests.", "The ground state's values with spin–orbit coupling are our DFT code's without it, plus the changes that VASP finds in r²SCAN, since our DFT code can't add it with our PAW files that hold 4f electrons in the core."], "structure": {"cell": {"a": 7.327, "b": 4.227, "c": 8.054, "beta": 107.62}, "sites": [["Tl", "1a", 0, 0, 0], ["Tl", "1e", 0.5, 0.5, 0], ["Pr", "1f", 0, 0.5, 0.5], ["Y", "1g", 0.5, 0, 0.5], ["Se", "2m", 0.2468, 0, 0.713], ["Se", "2n", 0.2726, 0.5, 0.2915]], "relaxed_in": "r²SCAN+rVV10", "starting_structure": "a calculated one from the Alexandria database"}, "values": {"electron_mass_mₑ": 0.78, "electron_masses_by_direction_mₑ": {"along a": 0.44, "along b": 0.71, "normal to the ab plane": 5.4}, "electron_density_of_states_mass_mₑ": 1.2, "effective_density_of_conduction_states_at_300_K_per_cm3": 3.2e+19, "conduction_bottom_at": "zone-boundary point k = (0.5, 0.5, −0.5)", "distance_to_the_next_conduction_band_eV": 0.12, "hole_mass_mₑ": 0.28, "hole_masses_by_direction_mₑ": {"normal to the ab plane": 0.18, "along b": 0.4, "along a": 0.4}, "hole_density_of_states_mass_mₑ": 0.29, "effective_density_of_valence_states_at_300_K_per_cm3": 4e+18, "valence_top_at": "zone-boundary point k = (0, 0, 0.5)", "distance_to_the_next_valence_band_eV": 0.88}, "ground_state": {"method": "r²SCAN+rVV10", "program": "our DFT code", "energy_above_hull_meV_per_atom": 6, "magnetic_order_without_4f_moments": "none"}, "run_times": {"this_property": ["Our DFT code, r²SCAN+rVV10 single point with band energies (8 atoms, 36 k-points, bands at 64 k-points): 19 s on 4 vCPUs (Intel Xeon).", "Our DFT code, r²SCAN+rVV10 single point with band energies, 5 runs (8 atoms, 36 k-points): from 7 s (bands at 115 k-points) to 19 s (bands at 283 k-points) on 16 vCPUs (Intel Xeon), summing to 71 s.", "BoltzTraP2, band interpolation and Boltzmann transport (8 atoms, 4 bands, 683 irreducible k-points): 29 s on 4 vCPUs (Intel Xeon).", "Together these used 22 vCPU-minutes."]}}